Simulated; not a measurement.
{"material": "amorphous La₅₄Al₂₃Sr₁₆Si₇ oxide", "family": "amorphous high-κ oxides", "design": {"base": "La", "second": "Sr", "second_percent": 16, "third": "Al", "third_percent": 23, "fourth": "Si", "fourth_percent": 7, "nitrogen": 0}, "nominal_atomic_percent": {"Al": 9.37, "La": 22.0, "O": 59.27, "Si": 2.85, "Sr": 6.52}, "method": "The learned potential PET-MAD-S 1.6 cooled 6 melts of about 101 atoms (starting temperature 3800 to 4300 K) at 83 to 94 K/ps, with its pressure corrected to DFT's, to 45% of their starting temperature, and then to 300 K in a few ps. r²SCAN+rVV10 then relaxed each glass's atoms and volume at 0 K. Springs kept the hot anions from pairing. So fast a quench leaves more disorder than a real glass has, and the composition may really crystallise or unmix. VASP then calculated the cells in r²SCAN+rVV10 at one k-point, without spin. A cell counts as relaxed if no force is over 0.15 eV/Å. A learned potential proposes how the ions follow a strain or a field, and directions in which it slides are pinned. That can leave one cell's modulus a fifth too high. The moduli are Voigt's averages, an upper bound. Neighbours are counted within 1.32 times the cation's usual distance to its three nearest anions, and their means are over the cations. The mean bond length averages each kind of bond's median. The formation energy is from the elements' crystals and molecules, whose runs had their own cutoff and k-meshes, with no correction. The electrons' responses are plain r²SCAN's. The spectrum is of independent electrons on a finer mesh, with the empty bands raised by HSE06's shift. Tauc's line is fitted where α is 30,000 to 200,000 per cm, and no gap is given where it ends well below the cells' lowest transitions. The index is at 633 nm, from ε∞ in a finite field, with that spectrum's dispersion.", "check_against_measurements": {"summary": "Against measurements on dense films and bulk glasses of oxides and oxynitrides, this method's mean error, and its root-mean-square error in a change, were: density 1% low and 5% (45 cases); Young's modulus 18% low and 21% (29 cases); index 1% high and 3% (34 cases); dielectric constant κ 3% low and 37% (76 cases); Tauc gap 13% low and 23% (31 cases, and 1 with no value). Over amorphous materials of all sorts, they were 1% high and 2% for 50 bond lengths, and 1% high and 13% for 53 coordination numbers. No formation energy or thermal conductivity was compared.", "properties": {"density": {"bar": "met", "least_change_taken_as_resolved": "12%"}, "Young's modulus": {"bar": "missed, with an error in a change of 21% (23% among films), against a bar of 11% and 64% for predicting no change", "least_change_taken_as_resolved": "26%"}, "refractive index": {"bar": "missed, with an error in a change of 4.1% among films, against a bar of 3.5% and 19% for predicting no change", "least_change_taken_as_resolved": "7%"}, "dielectric constant κ": {"bar": "missed, with an error in a change of 37% (45% among films), against a bar of 15% and 90% for predicting no change", "least_change_taken_as_resolved": "57%"}, "Tauc gap": {"bar": "missed, with an error in a change of 23%, against a bar of 9% and 39% for predicting no change", "least_change_taken_as_resolved": "26%"}, "mean bond length": {"bar": "missed, with an error in a change of 2.7% among films, against a bar of 2% and 22% for predicting no change", "least_change_taken_as_resolved": "4%"}, "mean coordination number": {"bar": "missed, with an error in a change of 13% (15% among films), against a bar of 10% and 69% for predicting no change", "least_change_taken_as_resolved": "17%"}}}, "known_limit": "In the comparison with measurements, five of nine films with much La or Zr had a calculated κ of 1.6 to 1.8 times the measured one, though two of LaLuO₃ had a third too little. So a rise in κ that comes from adding either may not be real.", "density_g_per_cm3": {"mean": 5.229, "standard_error": 0.028, "cells": 6}, "youngs_modulus_gpa": {"mean": 78.733, "standard_error": 2.645, "cells": 5}, "refractive_index": {"mean": 1.917, "standard_error": 0.006, "cells": 4}, "static_dielectric_constant": {"mean": 19.808, "standard_error": 1.055, "cells": 4}, "tauc_gap_ev": {"mean": 5.376, "standard_error": 0.039, "cells": 4}, "mean_coordination": {"mean": 5.931, "standard_error": 0.047, "cells": 6}, "mean_bond_length_angstrom": {"mean": 2.346, "standard_error": 0.005, "cells": 6}, "formation_energy_ev_per_atom": {"mean": -3.487, "standard_error": 0.006, "cells": 6}, "reuss_lower_bound_on_youngs_modulus_gpa": 70.521, "neighbours": {"Al": {"O": {"number": 4.07, "median_distance_angstrom": 1.766}}, "La": {"O": {"number": 6.714, "median_distance_angstrom": 2.482}}, "O": {"Al": {"number": 0.648, "median_distance_angstrom": 1.766}, "La": {"number": 2.494, "median_distance_angstrom": 2.482}, "Si": {"number": 0.19, "median_distance_angstrom": 1.638}, "Sr": {"number": 0.743, "median_distance_angstrom": 2.577}}, "Si": {"O": {"number": 4.0, "median_distance_angstrom": 1.638}}, "Sr": {"O": {"number": 6.821, "median_distance_angstrom": 2.577}}}, "spectrum": {"note": "Near and below the gap it includes the defect states that so fast a quench leaves.", "photon_energy_ev": [4.4, 4.9, 5.4, 5.9, 6.4, 6.9, 7.4, 7.9, 8.4], "epsilon_2": [0.0, 0.005, 0.077, 0.323, 1.114, 2.472, 3.614, 3.734, 3.731]}, "notes_on_the_results": {"remarks": ["Cell 1 gave no elastic constants. They came out unstable, which this method's noise can cause.", "HSE06's highest filled and lowest empty levels at Γ, which may be a defect's, lie 4.94, 4.74, 4.89, 5.03 eV apart in the cells. It puts the six levels on each side of the gap 1.12 eV further apart, on average, than r²SCAN does.", "Tauc's line is fitted to the cells' mean r²SCAN spectrum of independent electrons, raised by that much, where α is 30,000 to 200,000 cm⁻¹. α first reaches 10,000 cm⁻¹ at 5.45 eV and 100,000 cm⁻¹ at 6.25 eV.", "The cells' own indices are 1.901, 1.927, 1.917, 1.924, and those cells' mean density is 5.213 g/cm³."]}, "run_times": ["melt and quench on the learned potential PET-MAD-S 1.6 (with VASP's single points, to correct its pressure), 6 runs (96 to 103 atoms): 5,562 to 8,272 s each on 4 vCPUs (AMD EPYC).", "r²SCAN+rVV10 relaxation in VASP, 6 runs (96 to 103 atoms): 718 to 3,343 s each on 16 vCPUs (AMD EPYC, Intel Xeon).", "r²SCAN response to a field in VASP, 4 runs (96 to 103 atoms): 2,023 to 6,559 s each on 16 vCPUs (AMD EPYC, Intel Xeon).", "r²SCAN+rVV10 force constants in VASP, 4 runs (96 to 103 atoms): 941 to 3,540 s each on 16 vCPUs (AMD EPYC).", "r²SCAN+rVV10 elastic constants in VASP, with no result: 3,012 s on 16 vCPUs (AMD EPYC).", "HSE06 levels in VASP, 4 runs (96 to 103 atoms): 239 to 525 s each on 16 vCPUs (AMD EPYC, Intel Xeon).", "r²SCAN optical spectrum in VASP, 4 runs (96 to 103 atoms): 645 to 1,967 s each on 16 vCPUs (AMD EPYC, Intel Xeon).", "r²SCAN+rVV10 elastic constants in VASP, 5 runs (100 to 103 atoms): 1,073 to 3,542 s each on 16 vCPUs (AMD EPYC, Intel Xeon)."]}